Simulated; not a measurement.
{"formula": "C6H15NO8", "space_group": "P2_1", "property": "second-order optical susceptibility", "method": {"name": "r²SCAN perturbation theory to third order, for the electrons at low frequency with the ions held, on the structure from r²SCAN+rVV10", "program": "The DFT code, with our own scripts for the figures over directions", "known_error": "In our tests on 17 crystals with gaps over 1.5 eV in r²SCAN, a main entry was typically 15% from the one measured with infrared light and at worst 3 times it, in NaNO₂, and small entries were far rougher."}, "notes": ["The response has local fields but no excitons, and keeps r²SCAN's own gap, which is about 5.1 eV on its k-mesh, though a mesh can miss the band edges.", "d is half of χ⁽²⁾, in Voigt's notation with x along a, y along b and z normal to both. Symmetry, and Kleinman's at low frequency, gives the entries that aren't listed, and all change sign in the inverted crystal.", "A powder's d is Kurtz and Perry's root mean square over orientations, which ignores phase matching. The largest d is a size, without its sign.", "Miller's ratio is the powder's d over the cube of the mean linear susceptibility.", "The groups that contain hydrogen are held in one orientation here. In a real crystal such groups often turn or are disordered, which can average their share of the effect away.", "The remaining notes are on the crystal's structure and ground state.", "The gap in r²SCAN+rVV10 is typically 20 to 30% too narrow, by our tests."], "values": {"powder_d_pm_per_V": 0.34, "largest_d_with_pump_and_harmonic_polarised_alike_pm_per_V": 0.55, "light_polarised_for_that_d": "at θ = 71° from z and φ = 123° from x", "d_pm_per_V": {"d22": -0.5, "d14": 0.28, "d16": -0.17, "d23": 0.09}, "refractive_indices_for_light_polarised": {"along a": 1.5, "at θ = 1° from z and φ = 180° from x": 1.566, "along b": 1.581}, "miller_ratio_pm_per_V": 0.125}, "structure": {"cell": {"a": 7.382, "b": 7.473, "c": 8.617, "beta": 92.51}, "sites": [["C", "2a", 0.1552, 0, 0.3379], ["C", "2a", 0.2048, 0.1892, 0.2868], ["C", "2a", 0.2917, 0.71, 0.4223], ["C", "2a", 0.2959, 0.6433, 0.9377], ["C", "2a", 0.334, 0.9024, 0.3793], ["C", "2a", 0.3259, 0.8352, 0.8891], ["H", "2a", 0.0552, 0.3545, 0.7391], ["H", "2a", 0.0133, 0.6359, 0.9548], ["H", "2a", 0.0755, 0.0111, 0.4417], ["H", "2a", 0.1252, 0.7165, 0.1127], ["H", "2a", 0.1277, 0.4953, 0.0768], ["H", "2a", 0.1889, 0.8223, 0.6884], ["H", "2a", 0.2457, 0.2467, 0.582], ["H", "2a", 0.2243, 0.116, 0.7263], ["H", "2a", 0.2849, 0.5557, 0.837], ["H", "2a", 0.3145, 0.4579, 0.3576], ["H", "2a", 0.3257, 0.9233, 0.9901], ["H", "2a", 0.3964, 0.9658, 0.4838], ["H", "2a", 0.4107, 0.6004, 0.0122], ["H", "2a", 0.4601, 0.8414, 0.8395], ["H", "2a", 0.4488, 0.3438, 0.7339], ["O", "2a", 0.0552, 0.9098, 0.2187], ["O", "2a", 0.1746, 0.2408, 0.1516], ["O", "2a", 0.189, 0.9002, 0.7809], ["O", "2a", 0.2081, 0.6739, 0.539], ["O", "2a", 0.2355, 0.2433, 0.6962], ["O", "2a", 0.2807, 0.283, 0.3958], ["O", "2a", 0.3485, 0.5922, 0.3251], ["O", "2a", 0.442, 0.9179, 0.2506], ["N", "2a", 0.1291, 0.6203, 0.0266]], "relaxed_in": "r²SCAN+rVV10", "starting_structure": "a measured one from the Crystallography Open Database"}, "ground_state": {"method": "r²SCAN+rVV10", "program": "dft", "energy_above_hull_meV_per_atom": 132, "magnetic_order": "none"}, "notes_on_the_results": {"notes": ["The remaining notes are on the crystal's structure and ground state.", "Its volume ends 5% smaller than in the measured structure from which it began. The calculation leaves out thermal and zero-point expansion."]}, "run_times": {"this_property": ["r²SCAN DFPT Raman tensors and χ⁽²⁾ with their ground state (60 atoms, 18 k-points, further k-points of its own for the field's response): 2.3 min on 16 vCPUs (Intel Xeon)."]}}